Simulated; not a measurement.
{"formula": "AgAuNb2Se4", "space_group": "P-3m1", "property": "band gap", "method": {"name": "HSE06, without phonons or spin–orbit coupling, but for the values that name the coupling", "program": "dft", "known_error": "In our tests HSE06 closed several narrow gaps, of up to 0.3 eV, and an optical one of 0.75 eV. A zero can also be false where the real crystal has a lower symmetry."}, "notes": ["The calculation keeps the crystal's symmetry, so it could miss a gap that needs orbitals or charges to order, or atoms to pair.", "The remaining notes are on the crystal's structure and ground state.", "r²SCAN puts Cu's and Ag's filled d levels too high, so such a compound's gap is typically 0.6 to 1.1 eV too narrow, and can close."], "structure": {"cell": {"a": 3.485, "c": 16.433}, "sites": [["Ag", "1a", 0, 0, 0], ["Au", "1b", 0, 0, 0.5], ["Nb", "2d", "1/3", "2/3", 0.2523], ["Se", "2c", 0, 0, 0.1527], ["Se", "2c", 0, 0, 0.3516]], "relaxed_in": "r²SCAN", "starting_structure": "a calculated one from the Open Quantum Materials Database"}, "values": {"band_gap_eV": 0.0, "band_gap_with_spin_orbit_eV": 0.0}, "ground_state": {"method": "r²SCAN", "program": "dft", "energy_above_hull_meV_per_atom": 80, "band_gap_eV": 0.0, "band_gap_with_spin_orbit_eV": 0.0, "magnetic_order": "none"}, "notes_on_the_results": {"notes": ["The bands touch, cross or nearly do, so any gap is under 0.05 eV.", "The band edges aren't followed once the gap has closed, so how far the bands overlap or have crossed is unknown.", "When HSE06 is made self-consistent with spin–orbit coupling, any gap is still under 0.05 eV."]}, "run_times": {"this_property": ["HSE06 single point with band energies (8 atoms, 144 k-points, bands at 3 k-points): 85 s on 16 vCPUs (Intel Xeon).", "HSE06 single point (8 atoms, 144 k-points): 21 s on 16 vCPUs (Intel Xeon).", "HSE06+SOC single point with band energies (8 atoms, 144 k-points, bands at 2 k-points): 4.1 min on 32 vCPUs (Intel Xeon).", "Together these used 2.6 vCPU-hours."]}}